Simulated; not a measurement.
{"formula": "Cu4SnP10", "space_group": "R3m", "property": "point defect", "of": {"defect": "As on P's site", "site": ["P", "9b", 0.1713, 0.8287, 0.3326]}, "method": {"name": "r²SCAN supercell at one k-point, searched from several starting structures in PBEsol, corrected for its size, and set against HSE06's band edges", "program": "VASP 6.6.1, with our DFT code for the band edges and the permittivity, and pydefect 0.10.1 for the correction", "known_error": "This sort of defect wasn't checked systematically, but donors' levels deeper than 0.1 eV were 0.4 eV from measured ones on average, and anion vacancies' 0.6 eV; formation energies were 0.5 eV off for Schottky and Frenkel pairs, nearly all in halides, and a like calculation of neutral oxygen vacancies was 0.8 eV off."}, "notes": ["An electron that might trap itself beside it wasn't sought. Only the nearest neighbours are listed, so longer bonds may be left out."], "structure": {"cell": {"a": 7.276, "c": 17.762}, "sites": [["Cu", "3a", 0, 0, 0], ["Cu", "9b", 0.1632, 0.8368, 0.2067], ["Sn", "3a", 0, 0, 0.4279], ["P", "3a", 0, 0, 0.873], ["P", "9b", 0.1631, 0.8369, 0.832], ["P", "9b", 0.1647, 0.8353, 0.7092], ["P", "9b", 0.1713, 0.8287, 0.3326]], "relaxed_in": "r²SCAN", "starting_structure": "a calculated one from the Materials Project"}, "values": {"host_band_gap_eV": 1.04, "stable_charges": [0], "transition_levels": [], "formation_energy_with_fermi_level_at_valence_band_top_eV": {"0": 0.05}, "formation_energy_with_fermi_level_in_mid_gap_eV": 0.05, "growth_for_these_energies": {"favours_the_defect": "most", "chemical_potentials_from_elements_at_0_K_eV": {"As": 0.0, "P": -0.2}, "in_equilibrium_with": ["solid CuP₂ from the Materials Project", "solid CuAs₁₀ (structure by analogy)", "solid CuSn₂As₃ from Alexandria"]}}, "ground_state": {"method": "r²SCAN", "program": "our DFT code", "energy_above_hull_meV_per_atom": 0, "magnetic_order": "none"}, "notes_on_the_results": {"notes": ["Charges from +2 to −2 were calculated, in a supercell of 60 atoms whose images lie 10.3 Å apart. There, at one mean-value k-point, away from Γ, VASP relaxed 17 defect structures with PBEsol, and then, with r²SCAN, the best at each charge that the defect held. A relaxation stops, often at its first step in the second functional, once it is predicted to gain under 4 meV more in the first or 8 meV in the second, and that gain is counted. One that runs out of steps may have up to 50 meV left. The size correction (after Kumagai and Oba) uses a static permittivity of 15.1 to 16.4 by axis. Of three sites it is on the one that is lowest at a charge of 0, by 0.17 and 0.32 eV in PBEsol. Its other charges were started only there, and on another site its levels may differ. Of the four sites that P has, only three were calculated.", "Aligned by the mean electrostatic potential, HSE06's valence-band top lies 0.39 eV below r²SCAN's, and its conduction-band bottom 0.05 eV above r²SCAN's, whose gap is 0.60 eV with the supercell's settings. These values leave out spin–orbit coupling, which hardly changes the ground state's gap. Unless it is said below, a deep level stays put while those edges move, so its depth changes by that edge's shift.", "The defect is neutral at every Fermi level, with no level in the gap.", "At a charge of 0, it has 2 P at 2.30 Å and 1 Cu at 2.35 Å, where P had 2 P at 2.20 Å and 1 Cu at 2.24 Å.", "The remaining notes are on the crystal's structure and ground state.", "At its size, the gap in r²SCAN is typically 20 to 40% too narrow, by our tests, and can be under half the real one."]}, "run_times": {"this_property": ["Our DFT code, r²SCAN single point (15 atoms, 50 k-points): 9 s on 4 vCPUs (Intel Xeon Platinum 8488C).", "Our DFT code, HSE06 single point with band energies (15 atoms, 4×4×4 k-mesh, bands at 2 k-points): 75 s on 16 vCPUs (AMD EPYC).", "Our DFT code, r²SCAN single point with band energies (15 atoms, 4×4×4 k-mesh, bands at 4 k-points): 8 s on 4 vCPUs (AMD EPYC).", "Our DFT code, r²SCAN DFPT Γ-point phonons, permittivity and Born charges with their ground state (15 atoms, 108 k-points, 6×6×6 k-mesh for the density and further k-points of its own for the field's response): 2.6 min on 16 vCPUs (AMD EPYC).", "pydefect, finite-size charge corrections, 12 runs: 2 to 3 s each on 4 vCPUs, summing to 28 s.", "Its runs, timed or not, include those on the perfect crystal, and any on an element, but not those behind its hull of competing phases."]}}